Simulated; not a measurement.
{"formula": "Cs2CuSbBr6", "space_group": "Fm-3m", "property": "electric field gradients and quadrupole couplings", "method": {"name": "r²SCAN+rVV10", "program": "dft", "known_error": "In our tests on 74 crystals, 83 quadrupole couplings of various elements lay typically 10% from the measured ones, and within 25% four times in five, though small ones can be far off."}, "notes": ["The gradients are for atoms at rest. Vzz is the tensor's principal value of largest size. A coupling is the size of eQVzz/h, for the isotope's tabulated quadrupole moment Q (Stone, IAEA, INDC(NDS)-0833, 2021).", "Spin–orbit coupling is left out, which can move the gradients at and beside Sb. In our tests it moved some heavy elements' by next to nothing, and Bi's in Bi₂Se₃ by over half.", "The remaining notes are on the crystal's structure and ground state.", "r²SCAN binds monovalent Cu in halides too weakly against divalent Cu and the metal, by 0.3 to 0.5 eV for each Cu atom in our tests against measurement. So it makes the real CuCl, CuBr and CuI unstable, and halides with less Cu too stable.", "r²SCAN+rVV10 puts Cu's and Ag's filled d levels too high, so such a compound's gap is typically 1 to 2 eV too narrow, and can close."], "structure": {"cell": {"a": 10.853}, "sites": [["Cs", "8c", 0.25, 0.25, 0.25], ["Cu", "4a", 0, 0, 0], ["Sb", "4b", 0.5, 0.5, 0.5], ["Br", "24e", 0.2413, 0, 0]], "relaxed_in": "r²SCAN+rVV10", "starting_structure": "a calculated one from the Alexandria database"}, "values": {"sites": {"Cs": {"Vzz_1e21_V_per_m2": 0.0}, "Cu": {"Vzz_1e21_V_per_m2": 0.0}, "Sb": {"Vzz_1e21_V_per_m2": 0.0}, "Br": {"Vzz_1e21_V_per_m2": 32.1, "asymmetry": 0.0, "Vzz_axis": "along ⟨100⟩ (along its bonds to Cu and Sb)", "isotope": "79Br", "quadrupole_coupling_size_MHz": 240, "highest_NQR_line_MHz": 120}}}, "ground_state": {"method": "r²SCAN+rVV10", "program": "dft", "energy_above_hull_meV_per_atom": 18, "magnetic_order": "none"}, "notes_on_the_results": {"notes": ["Among the atoms of Br, Vzz lies along 3 different directions.", "By Löwdin's projections, Br's p orbital along the axis of Vzz holds 1.63 electrons, and the two across it 1.88 each on average. These counts move charge from anions to cations, so they compare only between sites with like neighbours, and to about 0.03 electron. In our tests such counts followed large changes of a gradient, but not always those of about 10%."]}, "run_times": {"this_property": ["r²SCAN+rVV10 single point with electric field gradients (10 atoms, 5×5×5 k-mesh): 16 s on 4 vCPUs (Intel Xeon).", "r²SCAN+rVV10 single point (10 atoms, 5×5×5 k-mesh): 29 s on 4 vCPUs (Intel Xeon).", "Together these used 3.0 vCPU-minutes."]}}